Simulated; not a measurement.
{"material": "amorphous Hf₈₆La₁₄ oxynitride with 6% N", "family": "amorphous high-κ oxides", "design": {"base": "Hf", "second": "La", "second_percent": 14, "third": null, "third_percent": 0, "fourth": null, "fourth_percent": 0, "nitrogen": 6}, "nominal_atomic_percent": {"Hf": 29.93, "La": 4.87, "N": 3.91, "O": 61.29}, "method": "One cell of this glass, which learned potentials quenched from the melt and DFT then relaxed. One cell's values scatter about the glass's. Springs kept the hot anions from pairing. So fast a quench leaves more disorder than a real glass has, and the composition may really crystallise or unmix. VASP then calculated the cells in r²SCAN+rVV10 at one k-point, without spin. A cell counts as relaxed if no force is over 0.15 eV/Å. A learned potential proposes how the ions follow a strain or a field, and directions in which it slides are pinned. That can leave one cell's modulus a fifth too high. The moduli are Voigt's averages, an upper bound. Neighbours are counted within 1.32 times the cation's usual distance to its three nearest anions, and their means are over the cations. The mean bond length averages each kind of bond's median. The formation energy is from the elements' crystals and molecules, whose runs had their own cutoff and k-meshes, with no correction. The electrons' responses are plain r²SCAN's. The spectrum is of independent electrons on a finer mesh, with the empty bands raised by HSE06's shift. Tauc's line is fitted where α is 30,000 to 200,000 per cm, and no gap is given where it ends well below the cells' lowest transitions. The index is at 633 nm, from ε∞ in a finite field, with that spectrum's dispersion.", "check_against_measurements": {"summary": "Against measurements on dense films and bulk glasses of oxides and oxynitrides, this method's mean error, and its root-mean-square error in a change, were: density 1% low and 5% (45 cases); Young's modulus 18% low and 21% (29 cases); index 1% high and 3% (34 cases); dielectric constant κ 3% low and 37% (76 cases); Tauc gap 13% low and 23% (31 cases, and 1 with no value). Over amorphous materials of all sorts, they were 1% high and 2% for 50 bond lengths, and 1% high and 13% for 53 coordination numbers. No formation energy or thermal conductivity was compared.", "properties": {"density": {"bar": "met", "least_change_taken_as_resolved": "12%"}, "Young's modulus": {"bar": "missed, with an error in a change of 21% (23% among films), against a bar of 11% and 64% for predicting no change", "least_change_taken_as_resolved": "26%"}, "refractive index": {"bar": "missed, with an error in a change of 4.1% among films, against a bar of 3.5% and 19% for predicting no change", "least_change_taken_as_resolved": "7%"}, "dielectric constant κ": {"bar": "missed, with an error in a change of 37% (45% among films), against a bar of 15% and 90% for predicting no change", "least_change_taken_as_resolved": "57%"}, "Tauc gap": {"bar": "missed, with an error in a change of 23%, against a bar of 9% and 39% for predicting no change", "least_change_taken_as_resolved": "26%"}, "mean bond length": {"bar": "missed, with an error in a change of 2.7% among films, against a bar of 2% and 22% for predicting no change", "least_change_taken_as_resolved": "4%"}, "mean coordination number": {"bar": "missed, with an error in a change of 13% (15% among films), against a bar of 10% and 69% for predicting no change", "least_change_taken_as_resolved": "17%"}}}, "atoms_in_the_cell": {"Hf": 29, "La": 5, "N": 3, "O": 61}, "density_g_per_cm3": 8.795, "youngs_modulus_gpa": 129.673, "mean_coordination": 6.265, "mean_bond_length_angstrom": 2.169, "formation_energy_ev_per_atom": -3.657, "bulk_modulus_gpa": 129.772, "shear_modulus_gpa": 48.623, "failures": [], "structure_from_the_learned_potential": {"cubic_cell_side_angstrom": 10.929, "positions_angstrom": {"Hf": [[7.5, 7.392, 8.269], [2.761, 8.512, 6.536], [5.22, 3.154, 4.929], [1.232, 9.504, 2.341], [6.785, 10.248, 2.59], [10.556, 6.098, 6.516], [5.349, 5.731, 6.677], [8.582, 0.112, 8.424], [4.287, 0.48, 6.633], [1.932, 1.106, 4.566], [6.401, 9.325, 5.97], [7.548, 6.58, 4.357], [9.128, 4.961, 2.195], [6.839, 5.047, 10.537], [5.69, 7.928, 0.744], [4.761, 5.427, 2.654], [8.55, 3.088, 5.634], [6.952, 2.558, 2.343], [3.711, 2.65, 9.691], [1.489, 3.585, 1.548], [3.913, 8.524, 3.514], [6.687, 2.558, 8.416], [10.121, 1.345, 2.701], [0.123, 8.548, 8.659], [1.548, 6.48, 3.343], [0.158, 0.279, 10.673], [0.739, 0.876, 7.557], [3.166, 9.747, 9.655], [3.787, 0.592, 1.394]], "La": [[9.38, 7.983, 0.723], [10.22, 4.004, 9.411], [2.474, 6.257, 10.045], [10.193, 9.202, 5.079], [2.133, 4.029, 6.888]], "N": [[6.71, 7.253, 6.304], [4.497, 9.378, 5.304], [3.763, 1.75, 5.119]], "O": [[7.506, 9.319, 4.293], [8.346, 1.815, 7.248], [9.672, 9.806, 9.79], [10.195, 10.351, 7.157], [2.76, 5.062, 2.139], [3.378, 4.437, 8.915], [4.698, 1.957, 8.013], [1.156, 2.318, 3.154], [1.988, 8.449, 4.483], [6.164, 5.812, 8.542], [3.087, 2.427, 0.807], [7.023, 2.404, 4.288], [6.534, 3.684, 6.566], [0.136, 1.962, 0.813], [4.02, 4.419, 5.874], [2.008, 10.435, 0.582], [7.329, 9.193, 1.095], [6.22, 0.348, 6.396], [10.432, 10.327, 1.435], [0.611, 8.035, 6.68], [8.528, 4.78, 4.233], [0.39, 7.653, 10.409], [0.345, 10.778, 3.783], [3.739, 6.857, 6.908], [4.02, 9.787, 7.876], [10.268, 1.381, 9.084], [2.841, 10.7, 3.073], [4.855, 9.595, 1.89], [9.705, 4.303, 6.812], [2.092, 10.723, 6.332], [1.144, 4.417, 10.729], [0.928, 2.128, 6.041], [3.576, 6.548, 3.921], [5.08, 5.962, 0.646], [9.27, 7.137, 5.319], [7.171, 7.234, 10.361], [2.01, 2.065, 8.605], [0.024, 7.936, 2.819], [4.999, 3.426, 2.935], [2.174, 8.178, 8.602], [7.44, 9.362, 7.876], [6.968, 4.476, 1.617], [8.17, 0.684, 2.413], [8.983, 2.97, 2.053], [0.199, 5.079, 2.408], [1.226, 10.395, 9.07], [8.351, 6.825, 2.535], [5.676, 1.02, 1.983], [9.452, 7.167, 8.198], [4.177, 8.271, 10.448], [5.622, 3.352, 10.136], [0.78, 5.545, 8.153], [9.632, 1.886, 4.543], [5.92, 5.329, 4.498], [5.69, 7.414, 2.807], [8.999, 5.401, 0.19], [1.024, 5.66, 5.144], [7.229, 0.983, 9.488], [4.139, 0.475, 10.342], [2.52, 7.963, 1.985], [7.929, 3.915, 9.254]]}}, "structure_relaxed_by_dft": {"cubic_cell_side_angstrom": 10.915, "positions_angstrom": {"Hf": [[7.487, 7.394, 8.274], [2.741, 8.501, 6.521], [5.219, 3.138, 4.927], [1.23, 9.486, 2.329], [6.762, 10.241, 2.6], [10.544, 6.093, 6.506], [5.337, 5.714, 6.684], [8.564, 0.115, 8.417], [4.283, 0.479, 6.622], [1.913, 1.092, 4.56], [6.392, 9.311, 5.968], [7.523, 6.581, 4.348], [9.112, 4.953, 2.21], [6.836, 5.046, 10.53], [5.687, 7.927, 0.741], [4.77, 5.41, 2.636], [8.546, 3.089, 5.629], [6.935, 2.554, 2.336], [3.705, 2.649, 9.685], [1.499, 3.577, 1.55], [3.909, 8.507, 3.507], [6.679, 2.559, 8.412], [10.1, 1.344, 2.68], [0.119, 8.536, 8.648], [1.554, 6.459, 3.331], [0.157, 0.281, 10.652], [0.734, 0.874, 7.543], [3.157, 9.743, 9.637], [3.783, 0.585, 1.391]], "La": [[9.365, 7.978, 0.73], [10.221, 4.007, 9.407], [2.504, 6.257, 10.025], [10.155, 9.187, 5.069], [2.124, 4.03, 6.874]], "N": [[6.709, 7.241, 6.306], [4.488, 9.37, 5.298], [3.761, 1.723, 5.087]], "O": [[7.505, 9.293, 4.294], [8.326, 1.805, 7.237], [9.661, 9.798, 9.777], [10.17, 10.332, 7.15], [2.77, 5.052, 2.124], [3.401, 4.437, 8.879], [4.696, 1.954, 8.008], [1.147, 2.3, 3.139], [1.993, 8.428, 4.472], [6.156, 5.806, 8.548], [3.097, 2.424, 0.816], [7.026, 2.411, 4.28], [6.535, 3.689, 6.569], [0.132, 1.975, 0.797], [4.018, 4.402, 5.868], [2.003, 10.42, 0.569], [7.322, 9.189, 1.109], [6.221, 0.36, 6.379], [10.411, 10.322, 1.433], [0.6, 8.026, 6.662], [8.512, 4.774, 4.24], [0.403, 7.665, 10.411], [0.335, 10.754, 3.774], [3.729, 6.852, 6.903], [4.008, 9.783, 7.859], [10.247, 1.382, 9.064], [2.833, 10.671, 3.063], [4.845, 9.58, 1.883], [9.715, 4.288, 6.817], [2.081, 10.7, 6.317], [1.182, 4.405, 10.71], [0.921, 2.127, 6.031], [3.578, 6.528, 3.908], [5.063, 5.964, 0.628], [9.25, 7.116, 5.318], [7.175, 7.232, 10.356], [1.995, 2.066, 8.608], [0.031, 7.914, 2.815], [4.989, 3.41, 2.937], [2.163, 8.182, 8.582], [7.414, 9.354, 7.875], [6.942, 4.5, 1.642], [8.154, 0.68, 2.429], [8.961, 2.966, 2.038], [0.201, 5.053, 2.409], [1.225, 10.388, 9.049], [8.346, 6.823, 2.536], [5.659, 1.014, 1.991], [9.436, 7.159, 8.183], [4.19, 8.277, 10.417], [5.613, 3.352, 10.136], [0.791, 5.563, 8.144], [9.624, 1.895, 4.526], [5.909, 5.322, 4.499], [5.686, 7.398, 2.798], [8.992, 5.397, 0.205], [1.025, 5.653, 5.138], [7.216, 0.983, 9.497], [4.127, 0.484, 10.321], [2.524, 7.945, 1.975], [7.925, 3.911, 9.256]]}}, "run_times": ["melt and quench on the learned potential PET-MAD-S 1.6 (with VASP's single points, to correct its pressure), 6 runs (98 to 103 atoms): 3,872 to 12,545 s each on 4 vCPUs (AMD EPYC, Intel Xeon).", "r²SCAN+rVV10 relaxation in VASP, 6 runs (98 to 103 atoms): 424 to 1,937 s each on 16 vCPUs (AMD EPYC, Intel Xeon).", "r²SCAN response to a field in VASP, 4 runs (98 to 103 atoms): 2,346 to 3,292 s each on 16 vCPUs (AMD EPYC).", "r²SCAN+rVV10 force constants in VASP, 4 runs (98 to 103 atoms): 774 to 2,117 s each on 16 vCPUs (AMD EPYC, Intel Xeon).", "r²SCAN+rVV10 elastic constants in VASP, 6 runs (98 to 103 atoms): 1,191 to 3,426 s each on 16 vCPUs (AMD EPYC, Intel Xeon).", "HSE06 levels in VASP, 4 runs (98 to 103 atoms): 284 to 720 s each on 16 vCPUs (AMD EPYC, Intel Xeon).", "r²SCAN optical spectrum in VASP, 4 runs (98 to 103 atoms): 681 to 1,472 s each on 16 vCPUs (AMD EPYC, Intel Xeon)."]}